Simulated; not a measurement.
{"formula": "YbPo", "space_group": "Fm-3m", "property": "surface energy and work function", "of": {"face": "(1 0 0)", "termination": "YbPo, with YbPo at 3.20 Å beneath it as cut"}, "method": {"name": "r²SCAN+rVV10 on a slab", "program": "dft", "known_error": "In our r²SCAN tests, work functions were 0.2 eV too low on average and up to 0.7 (37 faces of 16 crystals), and five elements' mean surface energies within 21% of measurement; compounds' are untested."}, "notes": ["The surface stress is rough: in our test on one face of a metal, it went from 0.8 to 1.9 N/m with the mesh and the thickness.", "The cut breaks 9.7 Yb–Po (3.20 Å) bonds per nm², for the two new faces together.", "The values leave out spin–orbit coupling.", "The remaining notes are on the crystal's structure and ground state.", "Nearly all the compounds of Po from which the hull is built are copies of like elements' compounds, so a missing competing phase is likelier than usual.", "r²SCAN binds trivalent Yb too weakly, by about 0.6 eV for each Yb atom beyond its usual error, and divalent YbCl₂ by 0.4, in our tests against measurement. It also puts Yb's filled 4f levels too high, which narrows the gap of a compound of divalent Yb or closes it."], "caution": "The crystal's structure or ground state is in some doubt; see the notes after the results.", "structure": {"cell": {"a": 6.407}, "sites": [["Yb", "4a", 0, 0, 0], ["Po", "4b", 0.5, 0.5, 0.5]], "relaxed_in": "r²SCAN+rVV10", "starting_structure": "a measured one from the Crystallography Open Database", "slab": {"atoms": 10, "thickness_A": 16.0, "surface_cell": {"a": 4.53, "b": 4.53, "gamma": 90.0}}}, "values": {"surface_energy_J_per_m2": 0.5, "work_function_eV": 2.9, "tensile_surface_stress_averaged_over_directions_N_per_m": 0.6, "outer_atoms_move_out_from_slab_middle_A": {"Po": 0.14, "Yb": -0.14}}, "ground_state": {"method": "r²SCAN+rVV10", "program": "dft", "energy_above_hull_meV_per_atom": 0, "magnetic_order": "none"}, "notes_on_the_results": {"notes": ["The slab is bare and stoichiometric. A learned potential (PET-MAD) chose its cut and starting positions, from which r²SCAN+rVV10 relaxed it. A reconstruction may have been missed, and no other thickness was tried.", "The remaining notes are on the crystal's structure and ground state.", "Its volume ends 6% smaller than in the measured structure from which it began, which is beyond the usual error.", "Spin–orbit coupling takes the ground state's density of states at the Fermi level from 0.28 to 4.67 per eV per atom. So large a change may come from a sharp peak, and is then unreliable."]}, "run_times": {"this_property": ["The learned potential PET-MAD, first guess at the structure, which DFT may not use (2 atoms): 9 s on 4 vCPUs (Intel Xeon).", "The learned potential PET-MAD, screening and relaxations of candidate slabs, 3 runs (at most 112 atoms): from 22 s (1 face) to 59 s (8 faces) on 16 vCPUs, summing to 1.8 min.", "r²SCAN+rVV10 relaxation in a fixed cell, 5 runs (cell with vacuum): from 37 s (10 atoms, 64 k-points, 3 steps) to 14 min (28 atoms, 24 k-points, 4 steps) on 16 vCPUs, summing to 26 min.", "r²SCAN+rVV10 single point, 5 runs: from 3.6 min (2 atoms, 3,024 k-points) to 6.5 min (4 atoms, 1,512 k-points) on 4 vCPUs (Intel Xeon), summing to 26 min.", "r²SCAN+rVV10 single point, 4 runs (cell with vacuum): from 2.2 min (14 atoms, 108 k-points) to 5.6 min (16 atoms, 84 k-points) on 16 vCPUs, summing to 14 min.", "Together these used 13 vCPU-hours.", "These runs were for 5 cuts of its faces together."]}}